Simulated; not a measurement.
{"formula": "KGeIO6", "space_group": "P312", "property": "spin–orbit splittings at the band edges", "method": {"name": "r²SCAN with spin–orbit coupling", "program": "dft", "known_error": "In our tests on 11 semiconductors with no atom heavier than tellurium, r²SCAN's split-off energies were typically 5% under the measured ones (in Carrier and Wei, arXiv:cond-mat/0403409), while its gaps are usually too narrow, and its spin splittings have had only one test against measurement (Sakano et al., arXiv:1205.3005)."}, "notes": ["The bands, and so the gap, were made self-consistent with spin–orbit coupling, with no atom moved.", "Coordinates of k are in the reciprocal axes of the conventional cell.", "The remaining notes are on the crystal's structure and ground state.", "The gap in r²SCAN is typically 20 to 30% too narrow, by our tests."], "values": {"r²SCAN_gap_without_the_coupling_eV": 3.47, "r²SCAN_gap_with_the_coupling_eV": 3.47, "valence_top_at": "near k = (0.46, −0.23, 0.33)", "conduction_bottom_at": "Γ", "valence_spin_splitting_meV": 8, "conduction_spin_splitting_meV": 0, "conduction_spin_splitting_coefficient_α_eV_Å": "under 0.05"}, "structure": {"cell": {"a": 5.028, "c": 6.05}, "sites": [["K", "1a", 0, 0, 0], ["Ge", "1d", "1/3", "2/3", 0.5], ["I", "1f", "2/3", "1/3", 0.5], ["O", "6l", 0.3822, 0.002, 0.6764]], "relaxed_in": "r²SCAN", "starting_structure": "a calculated one, made by putting other elements into a structure from the Materials Project or the Crystallography Open Database and relaxing it with the learned potential PET-OMat"}, "ground_state": {"method": "r²SCAN", "program": "dft", "energy_above_hull_meV_per_atom": 6, "magnetic_order": "none"}, "notes_on_the_results": {"notes": ["Without the coupling, neither edge is a threefold level that lies clear of the other bands, so no split-off energy is given.", "Spins at the valence edge: the band's two branches lie 8.1 meV apart. The edge is a valley away from the k-points at which time reversal makes them meet, so it has no linear coefficient.", "Spins at the conduction edge: the band's two branches lie within 1 meV of each other. Near Γ they have no splitting that is linear in k, or one with a coefficient under 0.05 eV Å."]}, "run_times": {"this_property": ["r²SCAN+SOC single point with band energies (9 atoms, 81 k-points, with a search for the band edges over many further k-points): 9 s on 16 vCPUs (AMD EPYC)."]}}